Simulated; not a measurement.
{"formula": "Sc5PtCu2", "space_group": "I4/mcm", "property": "optical response and colour of a metal", "method": {"name": "r²SCAN", "program": "dft", "known_error": "In our tests on 21 metals, its reflectance near 633 nm missed the measured one by 4 percentage points in the median, but by 19 to 28 in copper, TiN and AuAl₂, and in an earlier test by 38 in VN."}, "notes": ["The spectrum is that of independent particles, without local fields or spin–orbit coupling. The free electrons' damping isn't calculated, but taken as 0.1 eV. The transitions between bands are smeared by 0.1 eV, and their lifetimes, which would smooth peaks and dips, are left out.", "A reflectance is a flat surface's at normal incidence, and the colour is that of its mirror reflection in daylight. They and ε are means over polarisations. The film is free-standing and has that mean ε, and the sunlight is AM1.5G. The sphere is far smaller than the wavelength, and a value for a range is a mean over photon energy.", "r²SCAN puts the filled d bands of Cu too high, so any transitions from them begin too low, in a true metal by some tenths of an eV.", "The lowest plasmon is taken as the first energy at which ε₁ rises through zero with an ε₂ under 2, or under 5 if that zero is sharp. The strongest peak of energy loss can lie far higher. Over 8 eV ε₁ often grazes zero, so the plasmon can be many eV wide, and another zero could have counted. Its energy hasn't been tested against measurement."], "structure": {"cell": {"a": 6.618, "c": 14.178}, "sites": [["Sc", "4c", 0, 0, 0], ["Sc", "16l", 0.1727, 0.6727, 0.1507], ["Pt", "4a", 0, 0, 0.25], ["Cu", "8h", 0.375, 0.875, 0]], "relaxed_in": "r²SCAN", "starting_structure": "a calculated one from the Alexandria database"}, "values": {"unscreened_plasma_energy_of_free_electrons_eV": 2.18, "least_unscreened_plasma_energy_over_polarisations_eV": 1.5, "polarisation_of_plasmon_and_onset": "across c", "lowest_plasmon_eV": 12.74, "interband_onset_eV": null, "reflectance_percent": {"450 nm": 41, "550 nm": 51, "633 nm": 55, "650 nm": 56}, "permittivity_at_633_nm": {"ε1": -4.3, "ε2": 14}, "interband_ε2": {"0.5 eV": 64, "0.75 eV": 48, "1 eV": 43, "1.25 eV": 26, "1.5 eV": 22, "2 eV": 14, "3 eV": 8.3, "5 eV": 7.3}, "plasmonic_quality_−ε1/ε2_at_633_nm": 0.3, "colour_CIELAB": {"L*": 77, "a*": 0, "b*": 11, "C*": 11}, "sunlight_absorbed_by_an_opaque_piece_percent": 43, "daylight_through_a_10_nm_film_percent": 36, "width_of_hyperbolic_range_eV": 0.0, "absorption_of_a_small_sphere_in_water_um2_per_um3": {"400 to 700 nm": 23, "700 to 1350 nm": 5.9}, "mean_interband_ε2_from_800_to_2500_nm": 39}, "ground_state": {"method": "r²SCAN", "program": "dft", "energy_above_hull_meV_per_atom": 42, "magnetic_order": "none"}, "notes_on_the_results": {"notes": ["The free electrons' plasma energy is 2.18 eV (2.5 across c and 1.5 along c). The plasmon is given for light polarised across c, where the crystal conducts best. That polarisation's ε₁ first rises through zero at 2.92 eV, but with an ε₂ of 8.3 that is too damped to count as a plasmon. The lowest zero that is sharp, or has little loss, is the plasmon at 12.74 eV.", "Up to 8 eV, the mean ε₂ of the transitions between bands has a local peak of 10 at 4.1 eV. For light polarised across c, the ε₂ of the transitions between bands is already over 1 at 0.3 eV, the lowest energy that is looked at, so no onset is given. A clear window, in which it stays under 1 just above the plasmon, is looked for only where the plasmon lies under 5 eV.", "At 633 nm, by axis, ε is −6.2 + 15i across c and −0.70 + 13i along c. Depending on the polarisation, it reflects 59% across c and 48% along c, a contrast of 11 points.", "The absorption of a small sphere of it in water has no strong, clear peak between 0.5 and 5 eV, but rises to 69 μm² per μm³ by 5 eV. The sphere's plasmon needs ε₁ near −3.5 and a small ε₂.", "From 0.40 eV to 1.03 eV, ε₁ is negative for one polarisation and positive for another, and that is the widest of several such stretches. But to count as hyperbolic it has to be larger in size than ε₂ in both, and no such range is 0.05 eV wide. Within that stretch it comes nearest at 0.52 eV, where ε is −14 + 71i across c and 7.4 + 55i along c."]}, "run_times": {"this_property": ["r²SCAN single point with independent-particle optics (16 atoms, 200 k-points, 100-point k-mesh for the optics, 263 bands, k·p interpolation between the k-points): 4.8 min on 4 vCPUs (Intel Xeon)."]}}